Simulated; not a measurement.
{"material": "amorphous In₆₀Zn₄₀ oxide", "nominal_atomic_percent": {"In": 26.09, "O": 56.52, "Zn": 17.39}, "how_its_cells_were_made": "The learned potential PET-MAD-S 1.6 cooled 6 melts of about 100 atoms (starting temperature 3200 to 3500 K) at 70 to 76 K/ps, with its pressure corrected to DFT's, to 45% of their starting temperature, and then to 300 K in a few ps. VASP, in r²SCAN+rVV10 without spin, then relaxed each glass's atoms and volume at 0 K. Springs kept the hot anions from pairing. So fast a quench leaves more disorder than a real glass has, and the composition may really crystallise or unmix.", "cell": "Number 6 of 6. One cell's values scatter about the glass's.", "atoms_in_the_cell": {"In": 26, "O": 56, "Zn": 17}, "structure": {"method": "A learned potential's quench, last relaxed in r²SCAN+rVV10 by our DFT code.", "cubic_cell_side_angstrom": 10.85, "positions_angstrom": {"In": [[4.26, 1.13, 3.03], [1.84, 1.45, 5.71], [0.78, 1.81, 2.04], [10.0, 6.82, 5.03], [7.07, 2.94, 8.18], [4.72, 9.63, 5.41], [8.67, 2.85, 0.19], [3.5, 7.05, 9.95], [0.76, 4.45, 3.54], [6.27, 1.54, 5.56], [0.73, 1.66, 8.98], [5.98, 3.87, 2.41], [2.66, 7.08, 4.78], [8.27, 10.71, 8.99], [0.6, 4.61, 10.46], [7.93, 4.37, 5.2], [10.33, 7.84, 9.94], [9.53, 1.65, 6.33], [8.78, 5.86, 2.07], [4.0, 1.42, 8.15], [10.26, 9.6, 4.0], [6.78, 7.84, 10.14], [7.77, 8.03, 7.07], [2.5, 10.18, 0.12], [7.82, 1.0, 2.89], [5.8, 0.51, 0.12]], "O": [[4.68, 4.27, 0.81], [4.4, 8.15, 3.8], [0.58, 10.62, 2.56], [8.43, 6.16, 6.32], [7.61, 4.36, 9.59], [10.23, 6.22, 0.5], [6.86, 9.29, 8.56], [9.96, 7.51, 3.01], [0.89, 5.81, 5.76], [0.52, 2.52, 6.99], [9.62, 4.98, 3.95], [3.11, 0.19, 4.6], [2.09, 5.96, 0.17], [1.0, 2.53, 4.1], [9.06, 9.49, 10.66], [5.03, 2.88, 4.01], [7.49, 7.16, 1.13], [0.97, 0.73, 0.01], [8.17, 2.16, 4.6], [5.47, 6.54, 9.08], [0.0, 5.54, 8.55], [7.34, 1.48, 9.95], [6.01, 7.94, 6.03], [2.06, 6.01, 2.98], [0.32, 3.79, 1.58], [1.24, 8.53, 4.39], [3.96, 0.93, 10.21], [10.09, 0.28, 8.2], [9.37, 1.33, 1.49], [3.31, 8.35, 6.48], [7.68, 1.13, 7.21], [5.0, 3.24, 8.87], [6.79, 5.42, 3.69], [2.88, 2.16, 1.88], [2.15, 0.44, 7.77], [6.25, 9.48, 0.74], [9.43, 8.7, 5.9], [7.89, 4.01, 1.66], [4.52, 7.1, 0.93], [10.19, 3.06, 9.72], [0.69, 8.41, 8.18], [8.97, 3.68, 6.97], [3.28, 2.86, 6.65], [0.92, 8.69, 0.48], [3.58, 10.16, 1.91], [3.43, 9.05, 9.53], [3.02, 6.02, 8.12], [2.17, 3.23, 9.58], [10.83, 0.19, 5.5], [5.06, 0.34, 6.79], [4.21, 5.82, 5.45], [8.43, 9.92, 3.12], [5.91, 0.1, 4.08], [6.11, 1.68, 1.8], [6.27, 3.56, 6.31], [8.54, 7.24, 8.94]], "Zn": [[2.23, 9.81, 3.32], [8.84, 5.37, 8.38], [1.29, 6.68, 7.57], [4.86, 8.64, 1.96], [3.42, 5.64, 1.6], [10.75, 9.73, 6.99], [0.06, 4.33, 7.0], [0.8, 7.13, 1.69], [10.41, 10.41, 0.84], [2.5, 9.38, 7.88], [4.44, 3.94, 5.54], [5.7, 6.77, 4.45], [3.23, 4.13, 8.18], [3.42, 2.79, 0.17], [4.62, 6.9, 7.17], [5.72, 4.79, 10.03], [8.05, 8.91, 1.61]]}}, "density": {"method": "The volume that VASP's r²SCAN+rVV10 gave after the learned potential's quench.", "known_error": "It was 4% from the measured density (root mean square) in 45 oxide glasses and dense films.", "g_per_cm3": 6.49}, "thermal_conductivity": {"method": "Calculated by the harmonic theory of Allen and Feldman, in r²SCAN+rVV10 without spin, by our plane-wave PAW DFT code. That relaxed the cell's atoms again at its volume, to 0.003 eV/Å, and found its force constants by perturbation theory, at 500 eV and Γ. They were interpolated to 4×4×4 wavevectors, with the long-ranged forces of the Born charges. A mode's diffusivity sums its couplings to the others by the heat flux, and we gave that sum's delta function a Gaussian's standard deviation of 0.99 meV, which is four spacings of the lower half of the modes. The modes have Bose–Einstein statistics, and the structure is frozen at every temperature. Anharmonicity, the long free paths of sound waves, any electrons' heat and a film's interfaces are left out.", "known_error": "It usually reads low, and it failed its check on films. For about 55 bulk oxide glasses at room temperature, it gave a median 0.8 of the measured value, and 0.65 to 1.1 for eight in ten. About a quarter of those were measured as diffusivities, which we multiplied by our own heat capacities. For 19 oxide and nitride films the median was 0.8 too, but that range was 0.5 to 1.6, and it predicted the changes between one laboratory's films no better than assuming none. In–Zn and In–Ga–Zn oxides read 0.45 to 0.75, and no oxide of Hf or Zr could be checked. Other temperatures are nearly unchecked, and the cold values can be much lower still, as Si₃N₄'s was at 100 K.", "at_300_k_w_per_m_k": 0.784, "along_x_y_and_z_at_300_k_w_per_m_k": [0.723, 0.819, 0.811], "by_temperature_w_per_m_k": {"100 K": 0.457, "150 K": 0.591, "200 K": 0.682, "250 K": 0.743, "300 K": 0.784, "400 K": 0.833, "500 K": 0.86, "600 K": 0.875}}, "dielectric_response": {"method": "Perturbation theory in r²SCAN+rVV10 by our DFT code, on a shifted 2×2×2 mesh, with the ions' part from the harmonic modes at Γ. One soft mode can dominate that part in a cell.", "known_error": "These weren't themselves checked against measurements. In 356 oxide cells both constants were a median 2% above those of a method in VASP, whose static constant erred by about 25% against measured oxides. That one was 1.6 to 1.8 times too high for five of nine films with much La or Zr, and only 0.4 to 0.6 of the four highest measured constants, those of Nb₂O₅, SrTa₂O₆, LaLuO₃ and a bismuth borate.", "electronic_dielectric_constant": 4.51, "static_dielectric_constant": 13.5, "mean_born_charges_e": {"In": 3.21, "O": -2.13, "Zn": 2.12}}, "run_times": ["r²SCAN+rVV10 relaxation, perturbation theory with a field and Allen–Feldman sums in our DFT code (99 atoms): 636 s on 16 vCPUs (AMD EPYC)."]}